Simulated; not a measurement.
{"formula": "Ga2TiO5", "space_group": "C2/c", "property": "electronic permittivity and Born charges", "method": {"name": "HSE06 perturbation theory, with the ions held, on the structure from r²SCAN", "program": "dft", "known_error": "In our tests of HSE06 on 19 crystals without moments, the electronic permittivity was typically 2% from the measured one, and at worst 35% too low."}, "notes": ["The indices and the reflectance, at normal incidence, hold well below the gap and above the vibrations, and the polarisability is by Clausius and Mossotti's relation. A single permittivity is a mean over directions, and the single index and the reflectance follow from the mean electronic permittivity. The principal indices are listed lowest first, and the birefringence is their spread.", "Tensors have x along a and y in the plane of a and b, and a Born tensor is that of the atom at its site's listed position, with a row for each direction of the field. An element's sites are numbered in the structure's order.", "The structure's stability wasn't tested in HSE06.", "The remaining notes are on the crystal's structure and ground state.", "The gap in r²SCAN is typically 20 to 30% too narrow, by our tests."], "caution": "Some of these results are doubtful; see the notes after them.", "structure": {"cell": {"a": 9.965, "b": 4.98, "c": 6.964, "beta": 110.38}, "sites": [["Ga", "8f", 0.1367, 0.4977, 0.2265], ["Ti", "4a", 0, 0, 0], ["O", "4e", 0, 0.8021, 0.25], ["O", "8f", 0.0855, 0.3348, 0.4497], ["O", "8f", 0.185, 0.1546, 0.1494]], "relaxed_in": "r²SCAN", "starting_structure": "a calculated one from the Alexandria database"}, "values": {"electronic_permittivity": 4.56, "refractive_index": 2.14, "principal_refractive_indices": [2.073, 2.136, 2.195], "birefringence": 0.122, "reflectance_below_the_gap": 0.131, "electronic_polarisability_Å3_per_formula_unit": 10.5, "electronic_permittivity_tensor": [[4.38, 0, 0.12], [0, 4.82, 0], [0.12, 0, 4.48]], "born_charges_e": [{"site": "Ga", "mean": 3.48, "tensor": [[3.42, 0.29, 0.15], [0.02, 3.66, -0.34], [0.09, 0.14, 3.36]]}, {"site": "Ti", "mean": 5.68, "tensor": [[5.16, 0.43, 0.12], [-0.11, 6.17, -0.13], [0.26, -0.02, 5.73]]}, {"site": "O1", "mean": -2.76, "tensor": [[-1.95, 0, 0.98], [0, -2.8, 0], [0.95, 0, -3.52]]}, {"site": "O2", "mean": -2.52, "tensor": [[-1.99, -0.8, 0.26], [-0.64, -3.12, 0.16], [0.29, 0.44, -2.44]]}, {"site": "O3", "mean": -2.42, "tensor": [[-3.03, -0.12, -0.96], [-0.19, -2.22, -0.35], [-0.98, -0.44, -2.02]]}]}, "ground_state": {"method": "r²SCAN", "program": "dft", "energy_above_hull_meV_per_atom": 64, "magnetic_order": "none"}, "notes_on_the_results": {"notes": ["Those differ slightly, which adds to the error of any difference between the runs, and can by itself fail a check.", "The field's k-mesh was a little too coarse. So HSE06's response is corrected by two thirds of the change that r²SCAN shows from that mesh to a converged one, since HSE06's electronic permittivity changed by about that share in our tests. Uncorrected, the mean electronic permittivity is 4.48.", "The remaining notes are on the crystal's structure and ground state.", "Another structure of this formula, one from the Materials Project in space group P2_1, lies 24 meV per atom below the crystal."]}, "run_times": {"this_property": ["HSE06 single point (16 atoms, 15 k-points): 22 s on 16 vCPUs (Intel Xeon).", "HSE06 DFPT permittivity and Born charges with their ground state (16 atoms, 15 k-points): 3.3 min on 16 vCPUs (Intel Xeon).", "r²SCAN DFPT permittivity and Born charges with their ground state (16 atoms, 15 k-points): 2.0 min on 4 vCPUs (Intel Xeon).", "r²SCAN DFPT permittivity and Born charges with their ground state (16 atoms, 72 k-points, further k-points of its own for the field's response): 15 s on 16 vCPUs (AMD EPYC).", "Together these used 71 vCPU-minutes."]}}